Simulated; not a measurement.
{"formula": "CuAlTiS4", "space_group": "Imma", "property": "dielectric response", "method": {"name": "r²SCAN perturbation theory, at 0 K", "program": "dft", "known_error": "In our tests against measurements, in r²SCAN, electronic permittivities were typically 5% off (81 crystals)."}, "notes": ["HSE06, or a U, can also open a gap in a crystal that is really a metal, and an insulator's response then doesn't apply to it.", "The remaining notes are on the crystal's structure and ground state.", "r²SCAN puts Cu's and Ag's filled d levels too high, so such a compound's gap is typically 0.6 to 1.1 eV too narrow, and can close."], "caution": "Some of these results are doubtful; see the notes after them.", "values": {"static_permittivity": null, "electronic_permittivity": null, "ionic_permittivity": null, "refractive_index": null, "principal_refractive_indices": null, "birefringence": null, "reflectance_below_the_gap": null, "electronic_polarisability_Å3_per_formula_unit": null, "static_permittivity_tensor": null, "electronic_permittivity_tensor": null, "born_charges_e": null, "infrared_active_frequencies_cm-1": null, "permittivity_that_each_adds": null, "other_optical_frequencies_cm-1": null, "highest_polar_longitudinal_frequency_cm-1": null}, "structure": {"cell": {"a": 6.977, "b": 7.048, "c": 10.061}, "sites": [["Cu", "4e", 0, 0.25, 0.622], ["Al", "4a", 0, 0, 0], ["Ti", "4c", 0.25, 0.25, 0.25], ["S", "8h", 0, 0.0093, 0.245], ["S", "8i", 0.2329, 0.25, 0.007]], "relaxed_in": "r²SCAN", "starting_structure": "a calculated one from the Alexandria database"}, "ground_state": {"method": "r²SCAN", "program": "dft", "energy_above_hull_meV_per_atom": 10, "magnetic_order": "none"}, "notes_on_the_results": {"notes": ["No permittivity is given. In r²SCAN the crystal has no gap, so it screens a steady field completely.", "The crystal has no gap in r²SCAN, and a separate run found one of 0.33 eV in HSE06."]}}